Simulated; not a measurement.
{"formula": "BaHgGeSe4", "space_group": "Ama2", "property": "piezoelectric response", "method": {"name": "r²SCAN+rVV10, from the Berry phases and stresses of strained cells, the Born charges and the vibrations at Γ, at 0 K, with the response to a field in r²SCAN", "program": "dft", "known_error": "In our tests of r²SCAN on three crystals like wurtzite, d₃₃ was 2 to 20% from the measured one, and a soft crystal's coefficients, or those whose electrons' and atoms' parts largely cancel, can be much further off."}, "notes": ["The coefficients are the independent ones of one domain, in Voigt's notation, with x along a and y in the plane of a and b. e is for a held strain, and d for a free crystal. Both change sign in the inverted crystal.", "The values leave out spin–orbit coupling.", "The remaining notes are on the crystal's structure and ground state.", "The gap in r²SCAN+rVV10 is typically 20 to 30% too narrow, by our tests."], "caution": "Some of these results are doubtful; see the notes after them.", "structure": {"cell": {"a": 11.247, "b": 11.048, "c": 6.732}, "sites": [["Ba", "4a", 0, 0, 0], ["Hg", "4b", 0.25, 0.1703, 0.4333], ["Ge", "4b", 0.25, 0.2837, 0.9789], ["Se", "4b", 0.25, 0.0985, 0.7939], ["Se", "4b", 0.25, 0.4383, 0.745], ["Se", "8c", 0.0826, 0.2721, 0.1927]], "relaxed_in": "r²SCAN+rVV10", "starting_structure": "a measured one from the Crystallography Open Database"}, "values": {"largest_longitudinal_e_C_per_m2": 0.21, "largest_longitudinal_d_pC_per_N": 5.8, "largest_shear_d_pC_per_N": 14.2, "size_of_hydrostatic_d_pC_per_N": 4.4, "largest_longitudinal_g_mV_m_per_N": 52.3, "largest_thickness_coupling_k2_percent": 0.7, "largest_shear_thickness_coupling_k2_percent": 2.0, "largest_clamped_film_e31f_C_per_m2": 0.18, "largest_harvesting_figure_GPa": 0.29, "e_C_per_m2": {"e15": -0.16, "e24": -0.13, "e31": -0.1, "e32": -0.18, "e33": -0.16}, "d_pC_per_N": {"d15": -14.2, "d24": -5.9, "d31": -0.3, "d32": -2.8, "d33": -1.3}, "elastic_constants_GPa": {"C11": 45.5, "C12": 19.4, "C13": 25.8, "C22": 51.9, "C23": 22.5, "C33": 69.0, "C44": 22.1, "C55": 11.2, "C66": 11.2}}, "ground_state": {"method": "r²SCAN+rVV10", "program": "dft", "energy_above_hull_meV_per_atom": 0, "magnetic_order": "none"}, "notes_on_the_results": {"notes": ["The longitudinal e is largest in size along (x, y, z) = (0.00, 0.69, 0.72), at −0.21 C/m². Of that, +0.27 comes from the electrons with the atoms held, and −0.48 from the atoms' shifts.", "A plate's most nearly longitudinal thickness vibration has a coupling k² of up to 0.7%, with the plate's normal along (x, y, z) = (0.76, 0.00, 0.65). Along it, the static permittivity with the cell held is 12.4, and the stiffness against stretching is 51 GPa. A shear thickness vibration's k² is up to 2.0%, with the normal along a. Its motion is along (x, y, z) = (0.00, 0.00, 1.00), with an e of 0.16 C/m² in size and a stiffness at zero field of 11.2 GPa. The static permittivity along that normal is 12.8.", "In a film that its substrate holds in the plane, the transverse coefficient e₃₁,f, which is the charge on its faces for a stretch in the plane, is up to 0.18 C/m² in size, with the film's normal along (x, y, z) = (0.89, 0.00, 0.46). With that normal, e₃₁,f is +0.18 C/m² for a stretch along (x, y, z) = (−0.46, 0.00, 0.89), against −0.01 for one across that. Of the +0.18, −0.04 comes from the electrons with the atoms held, and +0.22 from the atoms' shifts, to which the vibration at 97 cm⁻¹ (96% Se, by kinetic energy) gives +0.16. The harvesting figure e₃₁,f²/ε is up to 0.29 GPa, with the normal along (x, y, z) = (0.88, 0.00, 0.47), where the film's relative permittivity is 12.7.", "In size, the largest longitudinal d is 5.8 pC/N, along (x, y, z) = (0.80, 0.00, 0.61). The largest voltage coefficient g of a plate with electrodes on its faces, which is d over the free crystal's permittivity, both along its normal, is 52.3 mV m/N, along (x, y, z) = (0.79, 0.00, 0.62). The largest shear coefficient of any cut is 14.2 pC/N in size, with the field along a, and the shear in a plane that contains the field. The hydrostatic coefficient, which is the polarisation that an equal pressure on all sides gives, is 4.4 pC/N in size. For a field along the polar axis, in whichever sense gives the larger result, the least of the three principal strain coefficients is 0.3 pC/N. That is no further from zero than its error of 0.8 pC/N, so its sign isn't settled.", "The lowest vibration at Γ, at 18 cm⁻¹, is too near zero to tell whether the crystal would distort."]}, "run_times": {"this_property": ["r²SCAN+rVV10 finite-difference Γ-point phonons with their ground state (14 atoms, 48 k-points): 3.2 min on 16 vCPUs (AMD EPYC).", "r²SCAN DFPT permittivity and Born charges with their ground state (14 atoms, 48 k-points, further k-points of its own for the field's response): 68 s on 16 vCPUs (AMD EPYC).", "r²SCAN+rVV10 single point with Berry-phase polarisation (14 atoms, 75 k-points): 33 s on 4 vCPUs (AMD EPYC).", "r²SCAN+rVV10 single point with Berry-phase polarisation, 6 runs (14 atoms, 75 k-points): 14 to 18 s each on 16 vCPUs (AMD EPYC), summing to 94 s.", "Together these used 96 vCPU-minutes."]}}